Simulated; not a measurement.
{"formula": "RhTe6Cl3", "space_group": "R-3c", "property": "relaxed structure and formation energy", "method": {"name": "r²SCAN+rVV10", "program": "dft", "known_error": "On crystals of molecules or chains in our tests, it missed measured formation enthalpies by 0.07 eV per atom and volumes by 3% on average. Its competing phases and elements may have used any of our builds. Put on one zero, their energies agreed within 0.13 meV per atom in nine of ten, but about one magnetic run in fifty ended in another state."}, "notes": ["A learned potential took the relaxation's first steps, and DFT finished it. No distortion of lower symmetry was looked for, except any that an order of spins or orbitals brings, so the crystal may be unstable against one.", "The values with spin–orbit coupling rest on a further run, with no atom moved. All the others leave it out.", "The hull is built from a list of measured and predicted phases of these elements, in the same method. Most of those were relaxed by a learned potential and then loosely by DFT, which in a few left the potential's cell as it was.", "In our tests the cohesive energies of 22 transition metals missed by 0.4 eV per atom on average, and a compound carries its elements' errors in proportion.", "The formation energy is relative to fcc Rh, trigonal Te and Cl₂ molecules.", "Our list of phases has no other structure of this formula, so none was compared.", "In our tests on compounds of Rh, Ir, Pd, Pt or Au with oxygen or a halogen, the gap in r²SCAN+rVV10 was typically 30 to 50% narrower than HSE06's, which may itself be too wide.", "With spin–orbit coupling a gap in r²SCAN+rVV10 is usually too narrow, so it needn't be nearer the real one than the gap without."], "caution": "Some of these results are doubtful; see the notes after them.", "structure": {"cell": {"a": 14.403, "c": 9.692}, "sites": [["Rh", "6a", 0, 0, 0.25], ["Te", "36f", 0.0782, 0.1766, 0.0941], ["Cl", "18e", 0.7318, 0, 0.25]], "relaxed_in": "r²SCAN+rVV10", "before_relaxation": {"source": "a calculated one from the Materials Project", "space_group": "R-3c", "cell": {"a": 14.657, "c": 9.779}, "sites": [["Rh", "6a", 0, 0, 0.25], ["Te", "36f", 0.0789, 0.1739, 0.0941], ["Cl", "18e", 0.7357, 0, 0.25]]}}, "values": {"formation_energy_eV_per_atom": -0.49, "energy_above_hull_meV_per_atom": 0, "cohesive_energy_eV_per_atom": 2.97, "band_gap_eV": 1.29, "gap_is_direct": false, "least_direct_gap_eV": 1.39, "density_g_per_cm3": 5.58, "volume_Å3_per_atom": 29.02, "magnetic_order": "none", "formation_energy_with_spin_orbit_eV_per_atom": -0.48, "band_gap_with_spin_orbit_eV": 0.97, "least_direct_gap_with_spin_orbit_eV": 0.99, "dimensions_of_bonding": 1, "is_polar": false, "nearest_neighbours_Å": {"Rh–Te": 2.67, "Te–Cl": 2.81}, "neighbours": {"Rh": "6 Te at 2.67 Å [RhTe₆ octahedron, angles 84 to 93°]", "Te": "1 Rh at 2.67 Å, 1 Cl at 2.81 Å and 2 Te at 2.86 Å", "Cl": "2 Te at 2.81 Å (88° apart)"}, "lowest_mixture_of_other_formulas": [{"formula": "RhTe7Cl7", "space_group": "P-1", "share_of_atoms": 0.643, "formation_energy_eV_per_atom": -0.597, "structure_is_from": "the Materials Project"}, {"formula": "Rh3Te8", "space_group": "R-3", "share_of_atoms": 0.209, "formation_energy_eV_per_atom": -0.411, "structure_is_from": "the Materials Project"}, {"formula": "Te", "share_of_atoms": 0.148}], "energy_above_that_mixture_meV_per_atom": -20}, "notes_on_the_results": {"notes": ["The strongest bonds, judged by their lengths, form chains, and the shortest contact between those is Cl–Cl at 3.62 Å.", "The relaxed crystal is itself among the listed phases, one from the Materials Project, and the Materials Project or the COD lists a sample in its space group.", "No moments survive from a start with parallel spins.", "The band gap is indirect, from Γ to the zone-boundary point k = (0.5, 0.5, 0). The least direct gap lies at Γ. Here k is in the reciprocal axes of the conventional cell.", "Its band edges weren't searched for again with spin–orbit coupling, so its gap with that may be too wide."]}, "run_times": {"relaxation_and_ground_state": ["r²SCAN+rVV10 single point (20 atoms, 3×3×3 k-mesh, spin-polarised): 27 s on 4 vCPUs (Intel Xeon 6975P-C).", "r²SCAN+rVV10 relaxation (20 atoms, 3×3×3 k-mesh, 8 steps): 11 s on 16 vCPUs (AMD EPYC).", "r²SCAN+rVV10 relaxation (20 atoms, 80 k-points, 2 steps): 3 s on one H100 GPU.", "r²SCAN+rVV10 single point with band energies, 2 runs (20 atoms, 3×3×3 k-mesh): 9 s (bands at 15 k-points) and 15 s (bands at 37 k-points) on 16 vCPUs (AMD EPYC).", "r²SCAN+rVV10 single point (20 atoms, 3×3×3 k-mesh): 15 s on 4 vCPUs (AMD EPYC).", "r²SCAN+rVV10+SOC single point with band energies (20 atoms, 3×3×3 k-mesh, bands at 10 k-points): 21 s on 16 vCPUs (AMD EPYC).", "Together these used 18 vCPU-minutes and 3 s of an H100."]}}